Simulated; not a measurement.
{"material": "amorphous Y₀.₈Ca₀.₂O₁.₄ on GaN", "family": "amorphous insulators on GaN and silicon carbide", "design": {"channel": "GaN", "host": "Y", "guest": "Ca", "share": 0.2, "nitrogen": 0}, "what": "one cell of amorphous Y₀.₈Ca₀.₂O₁.₄", "formula": "Ca8Y32O56", "method": "Quenched from the melt with the learned potential PET-MAD, which also gave the vibrations, and relaxed with its cell in r²SCAN (our DFT code). The gap with vibrations is from one snapshot, so its difference from the gap at rest is noisy. A gap is at Γ. It passes over one filled level for every 20 anions, and up to as many empty ones that are spread over fewer than ten atoms. The optical permittivity is from r²SCAN in VASP.", "check_against_measurements": {"summary": "Barriers for holes were compared with 18 photoemission values from three groups, mostly of simple oxides on GaN. A change of insulator within one group's values was 0.63 eV off, against 1.03 eV for predicting no change, but among the metal oxides alone it was hardly better than predicting no change. Barriers for electrons failed the same check (1.6 eV off, no better than no change), and oxynitrides, the interface's own dipole and the other properties are unchecked.", "properties": {"barrier for holes": {"bar": "missed, with an error in a change of 0.63 eV, where 0.5 was allowed and predicting no change gives 1.03", "least_change_taken_as_resolved": "0.65 eV"}}, "failed": {"barrier for electrons": "an error in a change of 1.63 eV, against a bar of 0.50 and 1.60 for predicting no change"}}, "known_limit": "Against 12 measured cases on GaN and SiC, ten of this method's conduction edges were within about 0.8 eV, as often high as low. MgO's was about 3 eV too low, and that of an oxide of Al and Ti 1.5 eV too high. So a change in the barrier for electrons between insulators was no better than predicting none.", "caveats": ["By our own rule, a cell is partly crystallised if its cations' strongest Bragg peak is over half a perfect crystal's. Glassy ones have 0.15 to 0.4 of it, and some lie between.", "The hybrid's gaps of these glasses can miss those of real films by about 2 eV either way. Silica's is 9.9 eV against a measured 8.9 (Afanas'ev and Stesmans, 2000), and MgO's barriers on GaN are 2.3 eV for holes and 0.1 for electrons, against a measured 1.2 and 2.8 (Supardan and colleagues, 2019)."], "quench_ps": 13.8, "partly_crystallised": false, "density_g_cm3": 4.414, "optical_permittivity_zz": 3.632, "gap_ev": {"r2scan": 3.824, "hse06": 4.803, "dielectric_dependent_pbe0": 5.758, "dielectric_dependent_pbe0_with_vibrations": 5.614}, "cations": {"Ca": {"anions_around": 5.25, "median_bond_angstrom": 2.341}, "Y": {"anions_around": 5.906, "median_bond_angstrom": 2.264}}, "largest_force_left_ev_angstrom": 0.031, "structure_from_learned_potential": {"lattice_angstrom": [[11.592, 0.0, 0.0], [0.0, 11.592, 0.0], [0.0, 0.0, 11.592]], "sites_fractional": [["O", 0.3575, 0.757, 0.0737], ["Y", 0.4317, 0.8449, 0.6453], ["Y", 0.8435, 0.3199, 0.2305], ["O", 0.8583, 0.4855, 0.8431], ["Y", 0.7952, 0.1781, 0.4915], ["Y", 0.3603, 0.8755, 0.9218], ["O", 0.5263, 0.6744, 0.235], ["O", 0.5294, 0.938, 0.9914], ["O", 0.3828, 0.4629, 0.2299], ["O", 0.0001, 0.8444, 0.5234], ["Y", 0.2238, 0.1035, 0.8294], ["O", 0.4502, 0.2137, 0.1403], ["Y", 0.8553, 0.8352, 0.1272], ["O", 0.0886, 0.4002, 0.7505], ["Y", 0.2798, 0.3767, 0.6095], ["Ca", 0.5262, 0.1581, 0.9575], ["Y", 0.6068, 0.8936, 0.4163], ["O", 0.4881, 0.9891, 0.5328], ["Y", 0.7051, 0.6299, 0.2824], ["O", 0.4094, 0.2758, 0.5113], ["Y", 0.2935, 0.3247, 0.0619], ["Ca", 0.9793, 0.7205, 0.365], ["O", 0.6455, 0.325, 0.9139], ["O", 0.6969, 0.8382, 0.2306], ["O", 0.4999, 0.7363, 0.4958], ["Y", 0.1763, 0.5409, 0.8647], ["O", 0.0704, 0.1597, 0.9418], ["O", 0.017, 0.8788, 0.2364], ["Y", 0.3364, 0.0801, 0.2214], ["O", 0.5736, 0.5872, 0.9728], ["Ca", 0.5442, 0.3383, 0.2519], ["O", 0.3457, 0.4925, 0.9537], ["O", 0.0518, 0.0541, 0.7166], ["O", 0.9216, 0.975, 0.0231], ["O", 0.3073, 0.5328, 0.7213], ["O", 0.7123, 0.017, 0.8345], ["O", 0.1271, 0.423, 0.0093], ["O", 0.0768, 0.6591, 0.7398], ["Y", 0.3402, 0.1045, 0.5359], ["Y", 0.0927, 0.2322, 0.3427], ["Y", 0.9617, 0.514, 0.6367], ["Ca", 0.6102, 0.0465, 0.674], ["O", 0.1309, 0.6309, 0.2431], ["O", 0.3002, 0.5276, 0.4818], ["O", 0.8291, 0.6495, 0.6625], ["Y", 0.9117, 0.6847, 0.8503], ["O", 0.4531, 0.7447, 0.8128], ["Y", 0.6544, 0.6381, 0.5814], ["Y", 0.1528, 0.4955, 0.3706], ["O", 0.9518, 0.1629, 0.2346], ["O", 0.8719, 0.3526, 0.5888], ["O", 0.2331, 0.1969, 0.6643], ["O", 0.1917, 0.9137, 0.86], ["O", 0.6413, 0.8201, 0.6742], ["O", 0.9821, 0.1443, 0.4783], ["Y", 0.989, 0.3307, 0.9136], ["Ca", 0.211, 0.6571, 0.5942], ["O", 0.8755, 0.6518, 0.2043], ["O", 0.9099, 0.8603, 0.7695], ["O", 0.6901, 0.4537, 0.1855], ["Ca", 0.0567, 0.9769, 0.4053], ["O", 0.6671, 0.22, 0.626], ["O", 0.054, 0.5895, 0.4909], ["O", 0.2266, 0.0848, 0.3865], ["Y", 0.6487, 0.8457, 0.8672], ["O", 0.3411, 0.2137, 0.9238], ["Ca", 0.1629, 0.7876, 0.1227], ["Y", 0.7432, 0.3397, 0.7483], ["O", 0.1958, 0.2124, 0.1824], ["Y", 0.8297, 0.8413, 0.5965], ["O", 0.7412, 0.9951, 0.5122], ["O", 0.1353, 0.3426, 0.4948], ["O", 0.4761, 0.9608, 0.2867], ["Y", 0.7207, 0.4721, 0.9974], ["O", 0.7787, 0.7522, 0.9676], ["Y", 0.9031, 0.0407, 0.8498], ["O", 0.8874, 0.3913, 0.0636], ["Y", 0.4394, 0.594, 0.3813], ["O", 0.4125, 0.0012, 0.7684], ["O", 0.2382, 0.9755, 0.1042], ["O", 0.8899, 0.2244, 0.7891], ["O", 0.5975, 0.4823, 0.6834], ["Y", 0.0953, 0.8705, 0.7031], ["Y", 0.472, 0.5506, 0.8165], ["Y", 0.013, 0.5357, 0.1254], ["Y", 0.4297, 0.5865, 0.0925], ["O", 0.0074, 0.4024, 0.282], ["Ca", 0.5816, 0.3549, 0.5221], ["O", 0.7526, 0.734, 0.4434], ["O", 0.0532, 0.6613, 0.9867], ["O", 0.7026, 0.2673, 0.3588], ["Y", 0.5235, 0.8485, 0.1549], ["Y", 0.0623, 0.0668, 0.1059], ["O", 0.2529, 0.8451, 0.5987], ["Y", 0.034, 0.2293, 0.6404], ["O", 0.6038, 0.5233, 0.424]]}, "structure_after_r2scan": {"lattice_angstrom": [[11.356, 0.321, 0.529], [0.321, 11.585, -0.244], [0.529, -0.244, 11.655]], "sites_fractional": [["O", 0.3519, 0.7673, 0.0973], ["Y", 0.4278, 0.861, 0.67], ["Y", 0.8343, 0.3356, 0.2392], ["O", 0.8582, 0.486, 0.845], ["Y", 0.8003, 0.1826, 0.4842], ["Y", 0.3572, 0.8743, 0.9407], ["O", 0.4943, 0.6758, 0.2649], ["O", 0.4999, 0.9527, 0.0322], ["O", 0.3381, 0.4364, 0.2138], ["O", 0.0213, 0.8391, 0.5207], ["Y", 0.2418, 0.1026, 0.8099], ["O", 0.4427, 0.2125, 0.129], ["Y", 0.859, 0.8175, 0.123], ["O", 0.0989, 0.3898, 0.7315], ["Y", 0.2893, 0.359, 0.5892], ["Ca", 0.5304, 0.1603, 0.9466], ["Y", 0.6257, 0.9038, 0.4268], ["O", 0.4888, 0.0011, 0.5535], ["Y", 0.6865, 0.6283, 0.2995], ["O", 0.4285, 0.2739, 0.4588], ["Y", 0.2862, 0.3278, 0.0559], ["Ca", 0.9724, 0.705, 0.3704], ["O", 0.6329, 0.3396, 0.914], ["O", 0.6883, 0.8248, 0.2442], ["O", 0.532, 0.7703, 0.5179], ["Y", 0.1824, 0.5252, 0.8526], ["O", 0.0628, 0.1536, 0.9304], ["O", 0.0013, 0.8661, 0.2404], ["Y", 0.3349, 0.0703, 0.177], ["O", 0.5565, 0.5877, 0.999], ["Ca", 0.5069, 0.3316, 0.2674], ["O", 0.3301, 0.5134, 0.9651], ["O", 0.0696, 0.046, 0.7119], ["O", 0.9153, 0.9714, 0.0246], ["O", 0.327, 0.505, 0.7164], ["O", 0.708, 0.0464, 0.8509], ["O", 0.1189, 0.4176, 0.9915], ["O", 0.082, 0.6546, 0.7553], ["Y", 0.3665, 0.1004, 0.4658], ["Y", 0.0881, 0.2279, 0.3333], ["Y", 0.9618, 0.5015, 0.6329], ["Ca", 0.6134, 0.0594, 0.6805], ["O", 0.136, 0.6209, 0.2325], ["O", 0.314, 0.5125, 0.4696], ["O", 0.8384, 0.656, 0.6691], ["Y", 0.9021, 0.6903, 0.8517], ["O", 0.4648, 0.7386, 0.8149], ["Y", 0.6615, 0.654, 0.6024], ["Y", 0.1765, 0.482, 0.3506], ["O", 0.9348, 0.1693, 0.246], ["O", 0.8773, 0.3471, 0.5831], ["O", 0.2587, 0.1748, 0.6336], ["O", 0.2511, 0.9068, 0.7936], ["O", 0.6541, 0.8444, 0.69], ["O", 0.9907, 0.1346, 0.476], ["Y", 0.9831, 0.3314, 0.9031], ["Ca", 0.2034, 0.6238, 0.5994], ["O", 0.8631, 0.6361, 0.2163], ["O", 0.922, 0.865, 0.7692], ["O", 0.6658, 0.4548, 0.1993], ["Ca", 0.0602, 0.9659, 0.392], ["O", 0.6621, 0.2319, 0.6253], ["O", 0.0585, 0.5765, 0.489], ["O", 0.2237, 0.0735, 0.3483], ["Y", 0.6365, 0.8811, 0.8773], ["O", 0.3418, 0.2214, 0.9042], ["Ca", 0.1487, 0.7809, 0.1246], ["Y", 0.7401, 0.3431, 0.7471], ["O", 0.1869, 0.2024, 0.1596], ["Y", 0.8401, 0.8457, 0.6023], ["O", 0.7554, 0.0006, 0.515], ["O", 0.1484, 0.33, 0.4784], ["O", 0.4655, 0.9779, 0.306], ["Y", 0.7089, 0.472, 0.0108], ["O", 0.756, 0.7708, 0.9715], ["Y", 0.9067, 0.0448, 0.8529], ["O", 0.8802, 0.3881, 0.0652], ["Y", 0.4224, 0.6572, 0.438], ["O", 0.4593, 0.9965, 0.8125], ["O", 0.2185, 0.9698, 0.0646], ["O", 0.8947, 0.2231, 0.78], ["O", 0.6171, 0.4924, 0.6932], ["Y", 0.1102, 0.8627, 0.6847], ["Y", 0.4784, 0.5495, 0.8342], ["Y", 0.0101, 0.5304, 0.1272], ["Y", 0.402, 0.5869, 0.1203], ["O", 0.0111, 0.404, 0.2777], ["Ca", 0.5833, 0.3751, 0.5229], ["O", 0.7701, 0.7382, 0.4547], ["O", 0.0129, 0.684, 0.0111], ["O", 0.6994, 0.2828, 0.3711], ["Y", 0.5176, 0.842, 0.1757], ["Y", 0.0466, 0.0736, 0.0958], ["O", 0.2877, 0.7828, 0.5688], ["Y", 0.0454, 0.2148, 0.6301], ["O", 0.5924, 0.5523, 0.4523]]}, "run_times": ["r²SCAN and HSE06 on the channel's crystal in our DFT code (4 atoms): 11 s on 16 vCPUs (Intel Xeon).", "melt, quench and vibrations of the glass with PET-MAD, 6 runs (96 atoms): 1,374 to 2,374 s each on 4 vCPUs (AMD EPYC).", "r²SCAN relaxation of the glass in our DFT code, 6 runs (96 atoms): 204 to 622 s each on 16 vCPUs (AMD EPYC, Intel Xeon).", "levels of the glass in our DFT code, once with HSE06 and twice with dielectric-dependent PBE0, 6 runs (96 atoms): 176 to 250 s each on 16 vCPUs (AMD EPYC).", "melt and quench of the insulator on the channel with PET-MAD, 10 runs (285 atoms): 653 to 2,272 s each on 16 vCPUs (AMD EPYC, Intel Xeon).", "r²SCAN relaxation of the stack in our DFT code, 10 runs (375 atoms): 393 to 1,110 s each on 16 vCPUs (AMD EPYC, Intel Xeon)."]}